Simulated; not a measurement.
{"formula": "C10H13O11Pr", "space_group": "P-1", "property": "surface energy and band edges", "of": {"face": "(1 1 1)", "termination": "H, with H2O at 0.52 Å beneath it as cut"}, "method": {"name": "r²SCAN+rVV10 on a slab, with HSE06 for the band edges that are marked so", "program": "our DFT code", "known_error": "In our tests on ten faces, ionisation energies were on average 0.4 eV off in HSE06 and 0.8 in r²SCAN, and up to 1.1 and 1.7 too low (MgO), and seven faces' affinities 0.3 and 0.4 eV off on average, and up to 0.9 and 1.2; the surface energy is untested."}, "notes": ["The band edges are the crystal's own, and leave out the face's states in the gap.", "Layers, chains or molecules can stay where the learned potential left them, with forces under the limit, so the outer atoms' moves are unsure.", "The cut breaks 4.2 Pr–O (2.55 to 2.72 Å) bonds per nm², besides 2.1 H···O (1.65 Å) hydrogen bonds, for the two new faces together.", "The band edges leave out the 4f levels of Pr, which may really lie in the gap and set the ionisation energy or the affinity.", "The slab is bare and stoichiometric. A learned potential (PET-OMat) chose its cut and starting positions, from which r²SCAN+rVV10 relaxed it, with its middle held. A reconstruction may have been missed.", "The remaining notes are on the crystal's structure and ground state.", "Pr is calculated as trivalent, with its 4f electrons held in the core, so their moment and levels are left out. Its PAW file is pslibrary's, regenerated with an added f projector that was set by agreement with VASP.", "Pr's filled 4f level can really lie above the anions' bands, and narrow the gap greatly.", "The gap in r²SCAN+rVV10 is usually too narrow, unless a real 4f level lies inside it."], "values": {"surface_energy_J_per_m2": 0.32, "ionisation_energy_eV": 6.64, "electron_affinity_eV": 3.16, "ionisation_energy_hse06_eV": 7.11, "electron_affinity_hse06_eV": 2.81, "gap_at_face_eV": 3.35, "filled_surface_states_above_valence_top_eV": 0.12, "tensile_surface_stress_averaged_over_directions_N_per_m": 0.2, "outer_atoms_move_out_from_slab_middle_A": {"H": -0.01}}, "structure": {"cell": {"a": 8.915, "b": 8.886, "c": 9.7, "alpha": 73.31, "beta": 68.99, "gamma": 68.52}, "sites": [["Pr", "2i", 0.2239, 0.0392, 0.0319], ["H", "2i", 0.0424, 0.8833, 0.3457], ["H", "2i", 0.0601, 0.3693, 0.2705], ["H", "2i", 0.0506, 0.4673, 0.8], ["H", "2i", 0.0709, 0.5838, 0.3631], ["H", "2i", 0.0947, 0.0331, 0.7342], ["H", "2i", 0.1102, 0.5864, 0.5077], ["H", "2i", 0.2509, 0.1333, 0.4961], ["H", "2i", 0.2811, 0.5249, 0.0952], ["H", "2i", 0.2762, 0.7121, 0.2732], ["H", "2i", 0.2892, 0.4763, 0.9273], ["H", "2i", 0.2996, 0.5936, 0.7053], ["H", "2i", 0.4535, 0.7528, 0.1969], ["H", "2i", 0.4211, 0.6609, 0.4351], ["C", "2i", 0.1108, 0.7087, 0.9832], ["C", "2i", 0.2769, 0.5756, 0.9794], ["C", "2i", 0.3288, 0.1952, 0.714], ["C", "2i", 0.3476, 0.195, 0.4523], ["C", "2i", 0.3621, 0.1718, 0.2002], ["C", "2i", 0.4038, 0.2348, 0.5504], ["C", "2i", 0.3978, 0.6531, 0.6632], ["C", "2i", 0.4165, 0.2299, 0.2985], ["C", "2i", 0.4588, 0.6886, 0.7603], ["C", "2i", 0.4672, 0.6913, 0.5095], ["O", "2i", -0.0025, 1.0171, 0.7218], ["O", "2i", 0.016, 0.3285, 0.0066], ["O", "2i", 0.0198, 0.523, 0.7076], ["O", "2i", 0.1046, 0.854, 0.9791], ["O", "2i", 0.1183, 0.6398, 0.4032], ["O", "2i", 0.2072, 0.1922, 0.2258], ["O", "2i", 0.2331, 0.1034, 0.7636], ["O", "2i", 0.339, 0.7785, 0.1893], ["O", "2i", 0.3596, 0.2492, 0.8055], ["O", "2i", 0.413, 0.644, 0.9107], ["O", "2i", 0.4693, 0.0958, 0.0971]], "relaxed_in": "r²SCAN+rVV10", "starting_structure": "a measured one from the Crystallography Open Database", "slab": {"atoms": 210, "thickness_A": 20.5, "surface_cell": {"a": 10.56, "b": 10.02, "gamma": 114.7}}}, "ground_state": {"method": "r²SCAN+rVV10", "program": "our DFT code", "energy_above_hull_meV_per_atom": 122, "magnetic_order_without_4f_moments": "none"}, "run_times": {"this_property": ["The learned potential PET-OMat, first guess at the structure, which DFT may not use (70 atoms): 22 s on 4 vCPUs (Intel Xeon).", "The learned potential PET-OMat, screening and relaxations of candidate slabs, 6 runs: from 12 s (at most 128 atoms) to 26 min (at most 200 atoms, 8 faces) on 16 vCPUs, summing to 45 min.", "Our DFT code, r²SCAN+rVV10 relaxation in a fixed cell, 6 runs (4 k-points, cell with vacuum): from 64 s (140 atoms, 10 steps) to 1.9 min (210 atoms, 13 steps) on 16 vCPUs, summing to 9.3 min.", "Our DFT code, r²SCAN+rVV10 single point, 12 runs: from 12 s (70 atoms, 3×3×3 k-mesh) to 78 s (210 atoms, 4 k-points, cell with vacuum) on 16 vCPUs, summing to 7.7 min.", "Our DFT code, r²SCAN+rVV10 single point with band energies, 4 runs: from 8 s (70 atoms, 12 k-points, bands at 1 k-point) to 98 s (210 atoms, 9 k-points, bands at 17 k-points, cell with vacuum) on 16 vCPUs (AMD EPYC), summing to 4.5 min.", "Our DFT code, HSE06 single point, 4 runs: from 2.8 min (70 atoms, 12 k-points) to 79 min (140 atoms, 4 k-points, cell with vacuum) on 32 vCPUs (AMD EPYC), summing to 3.6 h.", "Together these used 133 vCPU-hours.", "These runs were for 3 cuts of its faces together."]}}